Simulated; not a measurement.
{"material": "amorphous SiO₂/largely crystalline HfO₂ with an oxide layer of 50% P and 50% Tc", "family": "dipole layers between amorphous silica and largely crystalline hafnia", "design": {"dopant": "P", "codopant": "Tc", "share": 50}, "added_cations_1e14_per_cm2": {"P": 3.63, "Tc": 3.63}, "method": "Learned potentials made this structure. NEP89 quenched the two films, and PET-MAD relaxed them, and then, with every mass set to 25 u, melted the middle of the stack at 5000 K, held it at 3200 K for 4.5 ps, cooled it to 1400 K in 9 ps and then to 100 K, and relaxed it. r²SCAN at 500 eV (PAW, Γ point, dipole correction) then relaxed it for up to 12 steps, towards 0.12 eV/Å. Atoms tagged 0 stayed where the potentials put them, and those tagged 2 moved as one body. The undoped stacks' and crystalline oxides' values were calculated beforehand in the DFT code, with the same PAW files. A threshold shift is the vacuum step of a blank, which is the same stack with a layer of HfO₂, less this stack's. In trials with P alone, no chain of bonds joined the silica to the hafnia in 3 of 16 cells. The shift of such a cell is that of two separate faces with the oxide between them, and not of a bonded gate stack. In trials with Tc alone, no chain of bonds joined the silica to the hafnia in 8 of 11 cells. The shift of such a cell is that of two separate faces with the oxide between them, and not of a bonded gate stack.", "check_against_measurements": "This method missed its check: for six elements, differences between mean shifts were 0.32 V off, where 0.25 was allowed and predicting no change gives 0.44. That supports a large change's direction, and not its size. The other quantities are unchecked. No measured shift was compared for P. No measured shift was compared for Tc.", "limits": "There is no silicon channel, gate metal or fixed charge, and the layer was put at the interface by hand. The potentials have no explicit long-range electrostatics. PET-MAD's energies favour large dipoles more than r²SCAN's do, so it probably exaggerates differences between layers. The slab's free faces can set its gap. The melt's height is fixed by an assumed volume for each oxide, which the added thickness mostly repeats.", "note": "This is one small glass. Its step scatters from glass to glass by 0.6 to 1.2 V, depending on the layer, so only the mean of many is a prediction. A state's shares are as the DFT code divides it among the atoms, and another division would give other shares.", "zero_of_the_shifts": "The blank only adds HfO₂ to HfO₂, which should shift nothing, yet its vacuum step lies 0.26 ± 0.05 V from that of the stack with no layer, for an unknown cause. So the zero of these shifts is unsure by about that much, and those from the blank were mostly more negative than the measured ones.", "left_out_of_the_mean_because": "the gap was under 0.2 eV", "r2SCAN": {"vacuum_step_hafnia_less_silica_eV": 1.309, "slab_gap_eV": 0.037, "highest_filled_state_shares": {"Si": 0.0, "O": 0.96, "Hf": 0.04, "P": 0.0, "Tc": 0.0}, "lowest_empty_state_shares": {"Si": 0.0, "O": 0.5, "Hf": 0.01, "P": 0.01, "Tc": 0.49}, "threshold_shift_V": -2.705, "largest_force_left_eV_per_angstrom": 1.026, "dopants": {"P": {"effective_coordination_number": 3.9, "oxygen_bond_angstrom": 1.538, "share_of_its_oxygens_on_Si": 0.07, "share_of_its_oxygens_on_Hf": 0.8}, "Tc": {"effective_coordination_number": 3.83, "oxygen_bond_angstrom": 1.722, "share_of_its_oxygens_on_Si": 0.06, "share_of_its_oxygens_on_Hf": 0.44}}, "Si_O_Si_bridges": 47, "oxygens_on_one_Si": 2, "O_O_bonds": 0}, "structure_from_the_learned_potentials": {"cell_angstrom": [10.5, 10.5, 31.0], "elements": "Si O O Si O O O O O O O O O O Si O O O O Si O Si O Si O O O Si O O Si O Si Si O O O O O Si O O Si Si Si Si Si O O O O O O Si Si O O O Si Si Si Si O O O O O O Si Si O O O O Hf O O Hf Hf O O Hf O O O O O Hf Hf O O Hf Hf O O Hf O O O O O Hf O O O Hf Hf Hf O O Hf O O O Hf O O O O O O O O Hf O Hf Hf Hf Hf O O O O O O O O Hf Hf Hf Hf O O O O P O O O O O O O O O O O P Tc Tc O P O O O Tc P O Tc O O O O O O O", "tags": "10011111001101001000000010101101100110010001010000011001001111001111100122122122222111111222112121112121222112121222112211221121211122121222111111111111111111111111111111111111", "positions_angstrom": [[5.404, 5.281, 9.723], [6.033, 1.217, 6.13], [3.886, 8.082, 8.446], [2.972, 5.511, 11.439], [1.244, 1.17, 11.713], [10.4, 6.709, 11.462], [10.269, 0.334, 9.655], [6.613, 4.3, 10.24], [4.447, 2.524, 7.856], [1.002, 2.716, 5.093], [1.461, 3.302, 14.434], [7.654, 2.101, 11.072], [8.086, 0.843, 7.815], [1.224, 7.908, 9.396], [3.244, 1.565, 8.386], [6.092, 9.52, 7.662], [1.556, 4.692, 11.636], [9.304, 9.105, 7.864], [6.905, 5.936, 5.858], [1.547, 9.244, 5.696], [5.449, 5.414, 8.108], [9.769, 4.477, 8.325], [0.288, 3.91, 7.225], [2.596, 6.413, 5.82], [6.476, 0.036, 12.209], [10.462, 9.365, 5.417], [7.887, 10.09, 10.055], [6.982, 0.121, 6.832], [4.141, 5.722, 12.593], [3.846, 4.914, 10.176], [2.14, 1.703, 5.708], [9.174, 4.318, 11.433], [5.3, 6.821, 12.19], [4.805, 9.402, 8.633], [7.857, 9.764, 5.764], [8.818, 3.373, 9.054], [2.502, 7.082, 11.369], [8.753, 5.523, 7.635], [1.642, 5.239, 5.222], [2.814, 1.44, 11.486], [5.622, 3.816, 5.957], [9.032, 7.354, 5.801], [8.516, 5.862, 6.071], [7.794, 0.521, 11.394], [4.952, 2.414, 6.306], [0.104, 0.118, 11.258], [9.152, 8.893, 6.229], [4.192, 6.049, 5.8], [2.104, 0.169, 5.156], [2.278, 7.878, 5.114], [9.487, 4.816, 5.21], [2.99, 1.908, 9.954], [0.749, 9.175, 11.601], [5.515, 5.344, 6.473], [2.284, 7.912, 8.197], [5.26, 9.499, 10.151], [2.138, 6.531, 7.374], [2.01, 1.713, 7.344], [8.928, 10.357, 8.828], [1.067, 7.736, 10.98], [0.051, 5.135, 11.07], [8.04, 3.541, 10.47], [3.814, 0.082, 8.224], [1.738, 9.137, 7.3], [0.208, 5.109, 9.466], [9.241, 0.322, 12.123], [5.677, 6.642, 10.617], [3.79, 0.214, 11.886], [5.116, 9.79, 11.713], [0.465, 4.179, 5.635], [3.65, 2.209, 5.358], [4.952, 8.374, 12.494], [7.272, 10.117, 25.841], [2.024, 3.106, 25.858], [5.21, 8.372, 21.738], [2.025, 10.111, 25.846], [4.468, 6.603, 25.907], [1.885, 8.45, 21.619], [5.897, 3.106, 24.367], [9.712, 3.11, 25.904], [7.272, 3.114, 25.834], [0.652, 10.112, 24.374], [9.714, 6.614, 25.898], [5.42, 1.044, 20.247], [2.42, 6.231, 15.192], [6.178, 10.035, 22.294], [1.398, 7.086, 19.796], [10.117, 10.386, 20.572], [6.683, 4.995, 21.509], [2.024, 6.614, 25.857], [4.468, 3.101, 25.902], [0.654, 3.113, 24.383], [3.116, 6.13, 19.667], [6.581, 6.445, 13.137], [10.037, 4.861, 24.089], [1.52, 1.047, 18.281], [2.06, 8.359, 23.895], [0.663, 9.964, 22.259], [3.602, 9.665, 21.819], [5.499, 2.931, 17.881], [7.309, 8.361, 23.89], [5.595, 4.847, 17.911], [10.035, 8.362, 24.083], [0.587, 6.905, 22.192], [2.064, 4.864, 23.902], [8.567, 8.362, 25.472], [3.316, 1.354, 25.48], [6.916, 1.275, 21.705], [9.536, 6.482, 18.364], [7.31, 4.869, 23.885], [3.412, 0.814, 20.71], [4.467, 10.104, 25.905], [9.416, 8.557, 20.474], [9.713, 10.112, 25.897], [8.563, 1.361, 25.468], [7.307, 1.362, 23.883], [1.791, 2.775, 17.372], [5.986, 6.633, 22.294], [10.036, 1.365, 24.084], [4.781, 1.355, 24.083], [6.952, 1.226, 16.308], [5.372, 5.15, 19.892], [4.786, 4.858, 24.092], [3.316, 8.353, 25.48], [2.226, 4.471, 20.417], [2.29, 4.246, 16.298], [8.564, 4.861, 25.472], [5.486, 0.966, 18.058], [5.898, 10.107, 24.372], [6.293, 3.133, 22.122], [7.531, 0.792, 18.708], [10.148, 0.561, 18.647], [2.06, 1.366, 23.895], [4.784, 8.355, 24.089], [6.003, 8.273, 19.926], [7.274, 6.613, 25.851], [8.75, 1.122, 21.22], [0.655, 6.612, 24.38], [5.903, 6.608, 24.377], [3.319, 4.855, 25.485], [9.973, 6.726, 20.571], [3.55, 7.163, 21.324], [1.569, 2.028, 20.168], [6.255, 6.901, 17.812], [1.724, 9.987, 20.002], [2.766, 2.627, 14.103], [10.099, 4.004, 19.099], [3.541, 5.105, 17.69], [4.011, 7.659, 18.576], [7.559, 3.88, 13.971], [3.149, 9.158, 15.037], [0.558, 8.079, 14.327], [2.691, 1.039, 14.356], [4.346, 0.616, 16.171], [5.858, 5.192, 15.701], [1.197, 7.891, 16.955], [3.186, 2.638, 12.595], [5.503, 8.059, 18.461], [1.807, 7.843, 15.409], [8.443, 0.993, 17.17], [1.829, 0.079, 16.488], [3.067, 0.128, 15.617], [0.255, 4.891, 16.528], [0.8, 3.282, 22.169], [3.522, 0.813, 18.684], [9.508, 4.863, 17.789], [1.928, 3.182, 21.202], [8.454, 6.108, 15.242], [7.116, 5.391, 14.533], [7.809, 4.55, 17.539], [9.359, 2.426, 16.894], [5.664, 9.369, 17.727], [8.426, 5.481, 20.855], [3.764, 3.297, 15.041], [9.118, 10.148, 16.421], [3.283, 2.601, 21.698]]}, "structure_after_r2SCAN": {"cell_angstrom": [10.5, 10.5, 31.0], "elements": "Si O O Si O O O O O O O O O O Si O O O O Si O Si O Si O O O Si O O Si O Si Si O O O O O Si O O Si Si Si Si Si O O O O O O Si Si O O O Si Si Si Si O O O O O O Si Si O O O O Hf O O Hf Hf O O Hf O O O O O Hf Hf O O Hf Hf O O Hf O O O O O Hf O O O Hf Hf Hf O O Hf O O O Hf O O O O O O O O Hf O Hf Hf Hf Hf O O O O O O O O Hf Hf Hf Hf O O O O P O O O O O O O O O O O P Tc Tc O P O O O Tc P O Tc O O O O O O O", "tags": "10011111001101001000000010101101100110010001010000011001001111001111100122122122222111111222112121112121222112121222112211221121211122121222111111111111111111111111111111111111", "positions_angstrom": [[5.407, 5.26, 9.723], [6.033, 1.217, 6.13], [3.886, 8.082, 8.446], [2.974, 5.492, 11.43], [1.256, 1.162, 11.719], [10.402, 6.691, 11.457], [10.266, 0.348, 9.658], [6.612, 4.27, 10.222], [4.447, 2.524, 7.856], [1.002, 2.716, 5.093], [1.692, 3.265, 14.489], [7.661, 2.063, 11.008], [8.086, 0.843, 7.815], [1.236, 7.9, 9.4], [3.244, 1.565, 8.386], [6.092, 9.52, 7.662], [1.56, 4.667, 11.62], [9.304, 9.105, 7.864], [6.905, 5.936, 5.858], [1.547, 9.244, 5.696], [5.449, 5.414, 8.108], [9.769, 4.477, 8.325], [0.288, 3.91, 7.225], [2.596, 6.413, 5.82], [6.47, 0.028, 12.193], [10.462, 9.365, 5.417], [7.902, 10.056, 10.054], [6.982, 0.121, 6.832], [4.156, 5.698, 12.563], [3.847, 4.898, 10.159], [2.14, 1.703, 5.708], [9.171, 4.294, 11.417], [5.323, 6.792, 12.183], [4.805, 9.402, 8.633], [7.857, 9.764, 5.764], [8.821, 3.365, 9.033], [2.499, 7.06, 11.365], [8.753, 5.523, 7.635], [1.642, 5.239, 5.222], [2.83, 1.42, 11.489], [5.622, 3.816, 5.957], [9.032, 7.354, 5.801], [8.516, 5.862, 6.071], [7.795, 0.498, 11.389], [4.952, 2.414, 6.306], [0.109, 0.123, 11.266], [9.152, 8.893, 6.229], [4.192, 6.049, 5.8], [2.104, 0.169, 5.156], [2.278, 7.878, 5.114], [9.487, 4.816, 5.21], [2.983, 1.894, 9.947], [0.734, 9.168, 11.578], [5.515, 5.344, 6.473], [2.284, 7.912, 8.197], [5.287, 9.476, 10.139], [2.138, 6.531, 7.374], [2.01, 1.713, 7.344], [8.932, 10.357, 8.834], [1.067, 7.723, 10.988], [0.054, 5.117, 11.075], [8.042, 3.518, 10.453], [3.814, 0.082, 8.224], [1.738, 9.137, 7.3], [0.2, 5.107, 9.466], [9.24, 0.322, 12.119], [5.696, 6.616, 10.604], [3.774, 0.152, 11.836], [5.121, 9.76, 11.703], [0.465, 4.179, 5.635], [3.65, 2.209, 5.358], [4.979, 8.342, 12.476], [7.64, 10.269, 25.831], [2.392, 3.258, 25.848], [5.584, 8.509, 21.707], [2.392, 10.263, 25.836], [4.836, 6.755, 25.897], [2.252, 8.644, 21.649], [6.265, 3.258, 24.357], [10.08, 3.262, 25.894], [7.64, 3.266, 25.824], [1.02, 10.264, 24.364], [10.081, 6.766, 25.888], [5.833, 1.254, 20.238], [2.882, 6.26, 15.202], [6.54, 10.177, 22.258], [1.696, 7.346, 19.789], [10.415, 10.49, 20.548], [7.137, 5.114, 21.635], [2.392, 6.766, 25.847], [4.836, 3.253, 25.892], [1.022, 3.265, 24.373], [3.345, 6.353, 19.611], [6.611, 6.402, 13.123], [10.405, 5.013, 24.079], [1.932, 1.008, 18.334], [2.428, 8.511, 23.884], [0.962, 10.1, 22.231], [3.975, 9.838, 21.802], [5.851, 2.976, 17.763], [7.677, 8.513, 23.879], [5.958, 4.895, 18.012], [10.403, 8.514, 24.073], [0.961, 7.078, 22.191], [2.431, 5.016, 23.891], [8.935, 8.514, 25.461], [3.684, 1.506, 25.47], [7.307, 1.426, 21.751], [10.043, 6.202, 18.572], [7.678, 5.021, 23.875], [3.861, 1.017, 20.75], [4.835, 10.256, 25.895], [9.634, 8.698, 20.435], [10.081, 10.264, 25.887], [8.931, 1.513, 25.458], [7.675, 1.514, 23.873], [2.338, 2.703, 17.359], [6.344, 6.778, 22.27], [10.404, 1.517, 24.074], [5.148, 1.507, 24.073], [7.341, 1.21, 16.262], [5.931, 5.144, 19.938], [5.154, 5.01, 24.082], [3.684, 8.505, 25.47], [2.501, 4.656, 20.347], [2.694, 4.24, 16.369], [8.932, 5.013, 25.462], [5.862, 1.029, 18.07], [6.266, 10.259, 24.362], [6.655, 3.259, 22.16], [7.94, 0.811, 18.647], [10.51, 0.681, 18.608], [2.428, 1.518, 23.885], [5.152, 8.507, 24.079], [6.279, 8.396, 19.85], [7.642, 6.765, 25.84], [9.103, 1.293, 21.161], [1.022, 6.764, 24.37], [6.271, 6.76, 24.367], [3.687, 5.007, 25.475], [10.305, 6.906, 20.626], [3.914, 7.34, 21.223], [2.047, 2.178, 20.114], [6.529, 6.953, 17.761], [2.025, 10.13, 20.007], [2.985, 2.618, 14.109], [10.262, 3.625, 19.123], [3.89, 5.178, 17.754], [4.301, 7.809, 18.459], [7.003, 3.561, 13.53], [3.545, 9.172, 15.047], [0.979, 8.056, 14.332], [2.978, 1.031, 14.371], [4.677, 0.699, 16.164], [6.127, 5.092, 15.672], [1.571, 7.817, 16.978], [3.276, 2.608, 12.554], [5.81, 8.155, 18.382], [2.213, 7.844, 15.442], [8.843, 1.043, 17.111], [2.195, 0.022, 16.526], [3.418, 0.146, 15.638], [0.696, 4.81, 16.661], [1.176, 3.402, 22.116], [3.95, 0.761, 18.74], [9.876, 4.642, 17.865], [2.31, 3.354, 21.157], [8.73, 5.345, 14.724], [7.126, 5.069, 14.288], [8.159, 4.618, 17.536], [9.683, 2.534, 16.801], [6.049, 9.442, 17.622], [8.879, 5.572, 20.976], [4.057, 3.323, 14.918], [9.6, 10.254, 16.341], [3.69, 2.858, 21.662]]}, "run_times": ["melt and quench of 2 cells with the learned potential PET-MAD, 64 runs (176 atoms): 3,109 to 8,227 s each on 4 vCPUs (AMD EPYC, Intel Xeon).", "r²SCAN relaxation, 126 runs (176 atoms): 161 to 2,006 s each on 16 vCPUs (AMD EPYC, Intel Xeon).", "HSE06 single point, 3 runs (176 atoms): 823 to 1,023 s each on 16 vCPUs (AMD EPYC)."]}